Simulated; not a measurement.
{"formula": "CaMoO4", "space_group": "I4_1/a", "property": "the optical frequencies, with the atoms that move in each", "method": {"name": "lattice dynamics at Γ, starting from the crystal as relaxed in vdW-DF-cx", "program": "VASP 6.6.1", "run_in": "vdW-DF-cx", "as_run": ["VASP calculated the vibrations at Γ from displacements in vdW-DF-cx, for the relaxed crystal."], "in_general": "The harmonic frequencies at the zone centre of the primitive cell are calculated in the ground state's own method and magnetic order, for a metal or an insulator. They leave out the longitudinal shift, anharmonicity and the rest of the zone, so they can't show that a crystal is stable. Against 15 or more crystals' measurements, r²SCAN's and HSE06's highest frequency was typically 2 or 3% off, more if soft. Our DFT code gives the force constants, or VASP the forces on displaced atoms, from which our own scripts take them. The scripts impose the crystal's symmetry and the acoustic sum rule, and find the modes."}, "notes": ["VASP calculated the vibrations at Γ from displacements in vdW-DF-cx, for the relaxed crystal."], "values": {"lowest_optical_vibration_at_Γ_in_cm⁻¹": 106, "highest_vibration_at_Γ_without_the_longitudinal_shift_in_cm⁻¹": 871}, "structure": {"origin_choice": 2, "cell": {"a": 5.213, "c": 11.335}, "sites": [["Ca", "4a", 0, 0.25, 0.125], ["Mo", "4b", 0, 0.25, 0.625], ["O", "16f", 0.1522, 0.0064, 0.7105]], "relaxed_in": "vdW-DF-cx", "starting_structure": "a measured one from the Crystallography Open Database"}, "notes_on_the_results": {"notes": ["Optical vibrations at Γ in cm⁻¹, each with the element that has the largest share of its kinetic energy: 106 (73% Mo), 143 (×2, 95% O), 144 (×2, 61% Mo), 188 (×2, 84% Ca), 189 (60% Ca), 201 (×2, 75% Ca), 208 (100% O), 214 (92% Ca), 238 (78% O), 258 (100% O), 270 (×2, 88% O), 307 (×2, 86% O), 313 (100% O), 323 (95% O), 384 (96% O), 396 (×2, 94% O), 420 (96% O), 421 (100% O), 764 (83% O), 783 (×2, 78% O), 786 (×2, 80% O), 832 (78% O), 869 (100% O), 871 (100% O). In a polar crystal these are the transverse frequencies.", "Each element's frequency in cm⁻¹, if one of its atoms moved in every primitive cell, all in step, with the other atoms held, as a root mean square over sites and directions: Ca 196, Mo 385 and O 499. The root mean square of all the frequencies at Γ, with the three acoustic ones as zero, is 444 cm⁻¹."]}, "run_times": {"this_calculation": ["VASP, vdW-DF-cx forces in one displaced cell for Γ phonons, 10 runs (12 atoms, 75 k-points): 1.9 to 4.2 min each on 16 vCPUs, summing to 27 min."]}}